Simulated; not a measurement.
{"formula": "Tl6AtBr5", "space_group": "C2/m", "property": "effective masses", "method": {"name": "r²SCAN+rVV10 without spin–orbit coupling or phonons, as the bare bands' conductivity masses, averaged over each edge's carriers at 300 K", "program": "The DFT code and BoltzTraP2 26.3.1", "known_error": "Without spin–orbit coupling, masses in compounds of Tl, Pb, Bi, Po or At can be far off, and in our tests on two lead chalcogenides were about four times the measured ones or more."}, "notes": ["A carrier's mass is the harmonic mean over directions.", "The distance to the next band is the least at one k-point, among the states within 0.1 eV of the edge.", "Spin–orbit coupling on its heavy atoms can change the masses markedly.", "Coordinates of k are in the reciprocal axes of the conventional cell.", "The remaining notes are on the crystal's structure and ground state.", "Nearly all the compounds of At from which the hull is built are copies of like elements' compounds, so a missing competing phase is likelier than usual.", "Spin–orbit coupling, left out unless a result names it, is strong in At. In our r²SCAN tests it raised four astatides' formation energies by 0.2 eV per At atom, lowered KAtF₄'s by as much, and narrowed the astatides' gaps by up to 0.9 eV.", "Without spin–orbit coupling, the gap in r²SCAN+rVV10 of a halide of Tl or Pb is typically about 10% too narrow.", "With spin–orbit coupling a gap in r²SCAN+rVV10 is usually too narrow, so it needn't be nearer the real one than the gap without."], "caution": "Some of these results are doubtful; see the notes after them.", "values": {"electron_mass_mₑ": 0.32, "electron_masses_by_direction_mₑ": {"at 3° from [10−1]": 0.34, "across that direction": 0.31}, "electron_density_of_states_mass_mₑ": 0.53, "effective_density_of_conduction_states_at_300_K_per_cm3": 9.6e+18, "conduction_bottom_at": "Γ", "distance_to_the_next_conduction_band_eV": 0.84, "hole_mass_mₑ": 0.44, "hole_masses_by_direction_mₑ": {"along [10−1]": 0.34, "along b": 0.5, "at 2° from [101]": 0.52}, "hole_density_of_states_mass_mₑ": 0.91, "effective_density_of_valence_states_at_300_K_per_cm3": 2.2e+19, "valence_top_at": "Γ", "distance_to_the_next_valence_band_eV": 0.39}, "structure": {"cell": {"a": 8.089, "b": 14.335, "c": 8.188, "beta": 110.3}, "sites": [["Tl", "4i", 0.2696, 0, 0.7511], ["Tl", "8j", 0.2367, 0.3258, 0.7376], ["At", "2a", 0, 0, 0], ["Br", "2d", 0, 0.5, 0.5], ["Br", "4g", 0, 0.3257, 0], ["Br", "4h", 0, 0.1539, 0.5]], "relaxed_in": "r²SCAN+rVV10", "starting_structure": "a guess, made by putting other elements into another crystal's structure, with its cell estimated from like compounds, by learned potentials and a fit to DFT's volumes"}, "ground_state": {"method": "r²SCAN+rVV10", "program": "dft", "energy_above_hull_meV_per_atom": 36, "magnetic_order": "none"}, "notes_on_the_results": {"notes": ["With spin–orbit coupling the conduction bottom is at the zone-boundary point k = (0, 1, 0), so the electrons' masses may differ from these.", "With spin–orbit coupling the valence top is at the zone-boundary point k = (0, 1, 0), so the holes' masses may differ from these."]}, "run_times": {"this_property": ["r²SCAN+rVV10 single point with band energies, 6 runs (12 atoms, 3×3×3 k-mesh): from 9 s (bands at 39 k-points) to 59 s (bands at 320 k-points) on 16 vCPUs, summing to 3.8 min.", "BoltzTraP2, band interpolation and Boltzmann transport (12 atoms, 3 bands, 655 irreducible k-points): 19 s on 4 vCPUs (Intel Xeon).", "Together these used 62 vCPU-minutes."]}}